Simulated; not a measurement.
{"formula": "Y2Co3ZnGe4", "space_group": "P-4m2", "property": "orbital make-up of the electronic states", "method": {"name": "r²SCAN, with Löwdin's projections of the states", "program": "our DFT code", "known_error": "In our tests on 61 crystals, our DFT code and VASP agreed within 0.05 eV on a centre and 1 point on a share nine times in ten, but another choice of orbitals often changes a share by 10 to 60% of itself, and typically moves a centre by 0.1 eV, or by 0.3 for an early metal's d and 0.7 for a metal's p."}, "notes": ["Our DFT code projects the states on free atoms' orbitals, made orthogonal by Löwdin's method, and our own script averages over energy, so counts and shares are approximate.", "A shell's centre is the mean energy of the middle 80% of its filled states, over all its element's atoms, and its marks are the means around their 10% and 90% points. Its count includes its share of the bonds, so a formally empty shell has one too.", "In our tests against measurement (in arXiv:1505.05245 and arXiv:2007.11150), r²SCAN put the d states of Zn and Cd 1.6 to 3.2 eV too high.", "Energies are from the Fermi level, and states are counted down to −12 eV, or −17 for Y 4d, Zn 3d, Ge 4s and Ge 4p. A shell may have gaps between its marks, so its centre is a mean and needn't be a level. Weight in a distant band can pull a mark far out, and the centre too.", "Densities of states are of both spins, and are converged to about 5%, except beside narrow peaks and in dips. Those at the Fermi level are averaged over about 0.1 eV, so beside a steep edge they take in its tail.", "The rest of the states lies in shells that aren't named, such as most elements' outer s, or in no orbital, as between the atoms. Most metals' empty p shells aren't projected on, so their neighbours' counts and shares take in part of that weight.", "The d shell of Y is wide enough to take in part of the neighbours' states, so its weight in the filled states and at the Fermi level can be too high.", "The remaining notes are on the crystal's structure and ground state.", "r²SCAN puts the magnetic metals Cr, Fe and Co too low in energy beside many of their compounds, so one that has been made can seem unstable, most of all where that element is among its competing phases.", "r²SCAN can give a metal moments that are too large, or that the real one lacks, and can choose the wrong order."], "values": {"filled_shells": {"Y 4d": {"electrons_per_atom": 2.2, "centre_eV": -2.8, "lower_mark_eV": -8.4, "upper_mark_eV": -0.4}, "Co 3d": {"electrons_per_atom": 8.0, "centre_eV": -1.73, "lower_mark_eV": -3.5, "upper_mark_eV": -0.6}, "Zn 3d": {"electrons_per_atom": 9.9, "centre_eV": -7.79, "lower_mark_eV": -8.1, "upper_mark_eV": -7.5}, "Ge 4s": {"electrons_per_atom": 1.4, "centre_eV": -9.18, "lower_mark_eV": -11.1, "upper_mark_eV": -4.7}, "Ge 4p": {"electrons_per_atom": 3.1, "centre_eV": -3.46, "lower_mark_eV": -6.7, "upper_mark_eV": -1.1}}, "states_at_the_fermi_level_per_eV_per_atom": 0.49, "mean_states_per_eV_per_atom_in_ranges_from_the_fermi_level": {"−1.5 to 0 eV": 1.11, "−0.3 to 0 eV": 0.59, "0 to 0.3 eV": 0.53, "0 to 1.5 eV": 0.39}, "shares_at_the_fermi_level_percent": {"Co 3d": 53, "Ge 4p": 20, "Y 4d": 19, "Ge 4s": 2, "the rest": 7}, "states_at_the_fermi_level_per_eV_per_atom_of_its_element": {"Y 4d": 0.47, "Co 3d": 0.85, "Zn 3d": 0.01, "Ge 4s": 0.019, "Ge 4p": 0.24}}, "structure": {"cell": {"a": 4.055, "c": 9.878}, "sites": [["Y", "2g", 0, 0.5, 0.2614], ["Co", "1a", 0, 0, 0], ["Co", "2g", 0, 0.5, 0.6186], ["Zn", "1b", 0.5, 0.5, 0], ["Ge", "1c", 0.5, 0.5, 0.5], ["Ge", "1d", 0, 0, 0.5], ["Ge", "2g", 0, 0.5, 0.8506]], "relaxed_in": "r²SCAN", "starting_structure": "a calculated one from the Alexandria database"}, "ground_state": {"method": "r²SCAN", "program": "our DFT code", "energy_above_hull_meV_per_atom": 48, "magnetic_order": "antiferromagnetic"}, "notes_on_the_results": {"notes": ["Within 1.5 eV of the Fermi level the density of states, per eV and atom and averaged over about 0.1 eV, is highest (2.17) at −1.20 eV. It stays above half of that from −1.43 to −0.88 eV. Within 1.5 eV of the Fermi level it is lowest (0.27) at +1.35 eV."]}, "run_times": {"this_property": ["Our DFT code, r²SCAN single point with density of states (20 atoms, 144 k-points, 1,008-point k-mesh for the density of states, spin-polarised): 3.5 min on 16 vCPUs (AMD EPYC)."]}}